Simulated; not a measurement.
{"material": "amorphous Ti₀.₆Ga₀.₄O₁.₈ on 4H-SiC", "family": "amorphous insulators on GaN and silicon carbide", "design": {"channel": "4H-SiC", "host": "Ti", "guest": "Ga", "share": 0.4, "nitrogen": 0}, "what": "one cell of amorphous Ti₀.₆Ga₀.₄O₁.₈", "formula": "Ga16Ti24O72", "method": "Quenched from the melt with the learned potential PET-MAD, which also gave the vibrations, and relaxed with its cell in r²SCAN (our DFT code). The gap with vibrations is from one snapshot, so its difference from the gap at rest is noisy. A gap is at Γ. It passes over one filled level for every 20 anions, and up to as many empty ones that are spread over fewer than ten atoms. The optical permittivity is from r²SCAN in VASP.", "check_against_measurements": {"summary": "Barriers for holes were compared with 18 photoemission values from three groups, mostly of simple oxides on GaN. A change of insulator within one group's values was 0.63 eV off, against 1.03 eV for predicting no change, but among the metal oxides alone it was hardly better than predicting no change. Barriers for electrons failed the same check (1.6 eV off, no better than no change), and oxynitrides, the interface's own dipole and the other properties are unchecked.", "properties": {"barrier for holes": {"bar": "missed, with an error in a change of 0.63 eV, where 0.5 was allowed and predicting no change gives 1.03", "least_change_taken_as_resolved": "0.65 eV"}}, "failed": {"barrier for electrons": "an error in a change of 1.63 eV, against a bar of 0.50 and 1.60 for predicting no change"}}, "known_limit": "Against 12 measured cases on GaN and SiC, ten of this method's conduction edges were within about 0.8 eV, as often high as low. MgO's was about 3 eV too low, and that of an oxide of Al and Ti 1.5 eV too high. So a change in the barrier for electrons between insulators was no better than predicting none.", "caveats": ["By our own rule, a cell is partly crystallised if its cations' strongest Bragg peak is over half a perfect crystal's. Glassy ones have 0.15 to 0.4 of it, and some lie between.", "The hybrid's gaps of these glasses can miss those of real films by about 2 eV either way. Silica's is 9.9 eV against a measured 8.9 (Afanas'ev and Stesmans, 2000), and MgO's barriers on GaN are 2.3 eV for holes and 0.1 for electrons, against a measured 1.2 and 2.8 (Supardan and colleagues, 2019)."], "quench_ps": 15.3, "partly_crystallised": false, "density_g_cm3": 3.869, "optical_permittivity_zz": 4.144, "gap_ev": {"r2scan": 3.532, "hse06": 4.767, "dielectric_dependent_pbe0": 5.45, "dielectric_dependent_pbe0_with_vibrations": 5.133}, "cations": {"Ga": {"anions_around": 4.562, "median_bond_angstrom": 1.875}, "Ti": {"anions_around": 5.208, "median_bond_angstrom": 1.933}}, "largest_force_left_ev_angstrom": 0.04, "structure_from_learned_potential": {"lattice_angstrom": [[11.337, 0.0, 0.0], [0.0, 11.337, 0.0], [0.0, 0.0, 11.337]], "sites_fractional": [["Ga", 0.3433, 0.7528, 0.4622], ["O", 0.2756, 0.4125, 0.0097], ["Ti", 0.0781, 0.0173, 0.9153], ["O", 0.7911, 0.4654, 0.2064], ["Ti", 0.4776, 0.9364, 0.648], ["Ga", 0.8773, 0.6139, 0.6914], ["Ga", 0.3812, 0.8753, 0.2123], ["O", 0.0012, 0.897, 0.3042], ["O", 0.4519, 0.049, 0.9736], ["O", 0.5713, 0.0668, 0.7044], ["O", 0.3554, 0.6047, 0.1609], ["Ti", 0.5486, 0.5605, 0.5523], ["Ti", 0.7396, 0.8068, 0.5413], ["O", 0.1961, 0.7475, 0.3922], ["O", 0.142, 0.6547, 0.9848], ["O", 0.5578, 0.2576, 0.8654], ["O", 0.2271, 0.9818, 0.9891], ["Ti", 0.8694, 0.4332, 0.9112], ["O", 0.5067, 0.8342, 0.7708], ["Ga", 0.9702, 0.2247, 0.0372], ["O", 0.0826, 0.0282, 0.7575], ["O", 0.8196, 0.288, 0.9862], ["Ga", 0.2211, 0.5466, 0.0851], ["Ti", 0.4524, 0.5393, 0.2912], ["O", 0.5674, 0.883, 0.5282], ["O", 0.2438, 0.8394, 0.807], ["O", 0.1363, 0.1778, 0.9578], ["O", 0.7055, 0.4701, 0.9346], ["O", 0.4792, 0.2587, 0.607], ["O", 0.5535, 0.3418, 0.0891], ["Ti", 0.6714, 0.8018, 0.8287], ["Ti", 0.9449, 0.5645, 0.1797], ["O", 0.4085, 0.603, 0.4475], ["O", 0.3543, 0.0508, 0.7179], ["O", 0.7252, 0.2302, 0.6172], ["Ti", 0.1474, 0.8407, 0.2781], ["Ga", 0.6658, 0.461, 0.0954], ["O", 0.649, 0.6714, 0.5284], ["Ti", 0.0083, 0.1028, 0.588], ["O", 0.4872, 0.8217, 0.0931], ["O", 0.047, 0.401, 0.3854], ["O", 0.3404, 0.8294, 0.6071], ["Ti", 0.1226, 0.554, 0.7267], ["Ga", 0.2246, 0.9532, 0.6905], ["O", 0.8409, 0.8105, 0.9201], ["O", 0.3846, 0.404, 0.2836], ["Ga", 0.737, 0.435, 0.3597], ["Ti", 0.481, 0.6705, 0.0398], ["Ti", 0.6086, 0.2184, 0.4789], ["Ti", 0.3073, 0.125, 0.9919], ["O", 0.0147, 0.2349, 0.1884], ["Ga", 0.8062, 0.9595, 0.0086], ["O", 0.1595, 0.0142, 0.5517], ["O", 0.768, 0.8427, 0.3887], ["Ti", 0.9637, 0.7153, 0.9593], ["Ti", 0.0743, 0.2566, 0.3324], ["Ga", 0.8446, 0.3409, 0.618], ["O", 0.795, 0.8986, 0.1582], ["Ti", 0.6059, 0.5397, 0.8015], ["O", 0.0902, 0.5133, 0.1755], ["O", 0.4859, 0.6162, 0.7021], ["O", 0.9391, 0.0608, 0.9952], ["O", 0.6521, 0.0661, 0.4685], ["O", 0.1644, 0.4087, 0.7655], ["O", 0.239, 0.2071, 0.3575], ["O", 0.3398, 0.2408, 0.8725], ["O", 0.9928, 0.6378, 0.8107], ["O", 0.4006, 0.0222, 0.4913], ["O", 0.0165, 0.3653, 0.9548], ["O", 0.3446, 0.2025, 0.1213], ["O", 0.5922, 0.6807, 0.9259], ["O", 0.723, 0.8892, 0.6978], ["O", 0.4413, 0.8269, 0.3532], ["O", 0.8312, 0.4541, 0.4953], ["Ti", 0.7414, 0.071, 0.6784], ["O", 0.2492, 0.6298, 0.6958], ["O", 0.8744, 0.0216, 0.5949], ["Ti", 0.524, 0.9915, 0.3946], ["Ti", 0.4584, 0.1842, 0.7391], ["O", 0.2422, 0.8105, 0.1405], ["O", 0.7763, 0.1047, 0.825], ["O", 0.0233, 0.5548, 0.5974], ["O", 0.4973, 0.0004, 0.2217], ["O", 0.6278, 0.4617, 0.6618], ["O", 0.8609, 0.4471, 0.7469], ["O", 0.5708, 0.579, 0.1596], ["O", 0.2462, 0.9681, 0.2968], ["O", 0.9726, 0.2453, 0.6437], ["O", 0.7319, 0.6527, 0.7667], ["O", 0.7094, 0.2805, 0.3794], ["Ga", 0.3686, 0.7241, 0.7583], ["Ti", 0.4453, 0.3513, 0.9725], ["O", 0.9585, 0.7246, 0.1374], ["O", 0.8691, 0.7286, 0.5801], ["O", 0.5868, 0.4899, 0.3918], ["O", 0.3566, 0.7001, 0.9317], ["Ga", 0.1743, 0.3347, 0.9045], ["O", 0.0581, 0.8552, 0.949], ["Ga", 0.254, 0.0618, 0.4312], ["Ga", 0.9735, 0.5288, 0.4489], ["Ti", 0.2222, 0.7992, 0.9673], ["Ga", 0.693, 0.1983, 0.9333], ["O", 0.898, 0.5613, 0.0115], ["O", 0.9199, 0.6295, 0.3322], ["O", 0.0156, 0.1488, 0.431], ["O", 0.493, 0.177, 0.3633], ["Ga", 0.3788, 0.2443, 0.2746], ["O", 0.4784, 0.4873, 0.9077], ["O", 0.6862, 0.0934, 0.0583], ["Ti", 0.8695, 0.8168, 0.2672], ["Ti", 0.5606, 0.9877, 0.0655], ["O", 0.6543, 0.911, 0.9483]]}, "structure_after_r2scan": {"lattice_angstrom": [[11.463, 0.187, -0.043], [0.187, 11.685, 0.011], [-0.043, 0.011, 10.949]], "sites_fractional": [["Ga", 0.3495, 0.7548, 0.4625], ["O", 0.2726, 0.412, 0.0116], ["Ti", 0.0837, 0.0187, 0.9235], ["O", 0.7878, 0.4609, 0.2026], ["Ti", 0.4807, 0.9378, 0.6558], ["Ga", 0.8777, 0.6146, 0.6874], ["Ga", 0.3803, 0.8821, 0.2118], ["O", 0.0024, 0.8963, 0.3001], ["O", 0.4507, 0.0485, 0.9629], ["O", 0.5694, 0.0626, 0.7121], ["O", 0.3518, 0.6, 0.1591], ["Ti", 0.5531, 0.563, 0.5456], ["Ti", 0.7345, 0.8012, 0.5303], ["O", 0.1992, 0.7578, 0.4025], ["O", 0.1407, 0.6584, 0.9837], ["O", 0.554, 0.2558, 0.8657], ["O", 0.2302, 0.9835, 0.9982], ["Ti", 0.8668, 0.4336, 0.9128], ["O", 0.5083, 0.8314, 0.7749], ["Ga", 0.9651, 0.2235, 0.0348], ["O", 0.0858, 0.0277, 0.7594], ["O", 0.8159, 0.2846, 0.9799], ["Ga", 0.2169, 0.546, 0.0851], ["Ti", 0.4482, 0.5324, 0.2884], ["O", 0.5695, 0.884, 0.5279], ["O", 0.2414, 0.8414, 0.8093], ["O", 0.1416, 0.1773, 0.9535], ["O", 0.7024, 0.4681, 0.934], ["O", 0.4801, 0.2532, 0.6086], ["O", 0.5455, 0.3491, 0.0933], ["Ti", 0.6729, 0.7965, 0.8277], ["Ti", 0.9372, 0.5643, 0.1797], ["O", 0.4116, 0.607, 0.4426], ["O", 0.3545, 0.0476, 0.7222], ["O", 0.7273, 0.2236, 0.6348], ["Ti", 0.1515, 0.8497, 0.2848], ["Ga", 0.658, 0.4599, 0.0963], ["O", 0.6495, 0.6704, 0.516], ["Ti", 0.0112, 0.1022, 0.5959], ["O", 0.4814, 0.8237, 0.0908], ["O", 0.0668, 0.389, 0.3949], ["O", 0.3462, 0.8327, 0.61], ["Ti", 0.1256, 0.5652, 0.7288], ["Ga", 0.2281, 0.9537, 0.6914], ["O", 0.8436, 0.8191, 0.9082], ["O", 0.38, 0.4021, 0.2917], ["Ga", 0.7379, 0.4267, 0.3607], ["Ti", 0.4776, 0.6758, 0.0422], ["Ti", 0.6084, 0.2155, 0.4848], ["Ti", 0.3089, 0.1245, 0.9903], ["O", 0.017, 0.2342, 0.1887], ["Ga", 0.8044, 0.9748, 0.9788], ["O", 0.1634, 0.0154, 0.5498], ["O", 0.7583, 0.8435, 0.3725], ["Ti", 0.9628, 0.7226, 0.9557], ["Ti", 0.0825, 0.2502, 0.3346], ["Ga", 0.8423, 0.3326, 0.6258], ["O", 0.8059, 0.9259, 0.1411], ["Ti", 0.6032, 0.543, 0.8027], ["O", 0.0845, 0.518, 0.1735], ["O", 0.488, 0.6218, 0.6973], ["O", 0.9449, 0.0665, 0.996], ["O", 0.6557, 0.0651, 0.4841], ["O", 0.1635, 0.4236, 0.7736], ["O", 0.2458, 0.2041, 0.3592], ["O", 0.3377, 0.244, 0.8699], ["O", 0.993, 0.6522, 0.8038], ["O", 0.4064, 0.0246, 0.4932], ["O", 0.0118, 0.3589, 0.9565], ["O", 0.3492, 0.2029, 0.1202], ["O", 0.5907, 0.6778, 0.9271], ["O", 0.7217, 0.8857, 0.6935], ["O", 0.4427, 0.8316, 0.3555], ["O", 0.8383, 0.4379, 0.4956], ["Ti", 0.7401, 0.0613, 0.6732], ["O", 0.2502, 0.6357, 0.691], ["O", 0.8786, 0.0244, 0.5998], ["Ti", 0.5296, 0.9905, 0.3978], ["Ti", 0.4562, 0.1793, 0.7437], ["O", 0.243, 0.8075, 0.1467], ["O", 0.7707, 0.0815, 0.8381], ["O", 0.0226, 0.5563, 0.5984], ["O", 0.4978, 0.999, 0.2223], ["O", 0.6301, 0.4651, 0.6596], ["O", 0.8645, 0.4496, 0.7463], ["O", 0.5651, 0.5783, 0.1607], ["O", 0.2488, 0.9731, 0.2929], ["O", 0.972, 0.2391, 0.6568], ["O", 0.7326, 0.6517, 0.7653], ["O", 0.7091, 0.278, 0.3871], ["Ga", 0.368, 0.726, 0.7554], ["Ti", 0.4403, 0.3547, 0.9693], ["O", 0.9333, 0.7229, 0.1369], ["O", 0.865, 0.7285, 0.5735], ["O", 0.587, 0.4834, 0.3899], ["O", 0.3541, 0.6978, 0.9306], ["Ga", 0.1702, 0.3335, 0.9069], ["O", 0.0583, 0.8582, 0.9592], ["Ga", 0.2605, 0.0626, 0.4317], ["Ga", 0.9797, 0.5073, 0.4504], ["Ti", 0.2186, 0.7985, 0.9713], ["Ga", 0.691, 0.1999, 0.9313], ["O", 0.8992, 0.5642, 0.999], ["O", 0.9181, 0.6063, 0.3377], ["O", 0.0196, 0.1488, 0.435], ["O", 0.5003, 0.1761, 0.3628], ["Ga", 0.3827, 0.2473, 0.2777], ["O", 0.4765, 0.484, 0.8991], ["O", 0.6722, 0.0978, 0.0567], ["Ti", 0.8667, 0.836, 0.2501], ["Ti", 0.561, 0.9898, 0.0609], ["O", 0.653, 0.9039, 0.9518]]}, "run_times": ["r²SCAN and HSE06 on the channel's crystal in our DFT code (8 atoms): 8 s on 16 vCPUs (Intel Xeon).", "melt, quench and vibrations of the glass with PET-MAD, 6 runs (112 atoms): 2,426 to 2,593 s each on 4 vCPUs (AMD EPYC).", "r²SCAN relaxation of the glass in our DFT code, 6 runs (112 atoms): 169 to 519 s each on 16 vCPUs (AMD EPYC).", "levels of the glass in our DFT code, once with HSE06 and twice with dielectric-dependent PBE0, 6 runs (112 atoms): 354 to 638 s each on 16 vCPUs (AMD EPYC).", "melt and quench of the insulator on the channel with PET-MAD, 10 runs (278 atoms): 991 to 1,732 s each on 16 vCPUs (AMD EPYC, Intel Xeon).", "r²SCAN relaxation of the stack in our DFT code, 10 runs (374 atoms): 245 to 573 s each on 16 vCPUs (Intel Xeon)."]}